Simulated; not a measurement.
{"subject": "A step of wet etching: the Si–N bond of Si(NH₂)(OH)₂–NH₂, attacked in water by H₂F₃⁻, with 3 further water molecules", "context": "The cluster is a free molecule that stands for one site of silicon nitride, with no lattice to hold it. The etchant is met in concentrated HF. Clusters and etchants are crossed systematically, so this needn't be a workable etch, and one step's rate isn't a film's etch rate.", "cluster_smiles": "N[Si:1](O)(O)[NH2:2]", "etchant_smiles": "[F-:3].F.F", "numbered_atoms": "1 is the centre, 2 leaves it, and 3 or an atom like it attacks. Protons on N, O, S and halogens are free to move, so the names are of the starting forms.", "total_charge": -1, "method": {"search": "A learned potential (OrbMol-v2), with a correction for the solvent that we fitted to DFT, searched at random for the complexes, intermediates and saddles, with protons passing directly or by way of the other molecules. It kept only paths on which the named etchant breaks the named bond, though a water may bind the centre too, and which leave the cluster's other bonds whole. So an attack by another of the molecules, on another bond or on a capping group may be faster. Most of that search ran on a quicker network that we taught to copy the potential, which then refined the lowest. All structures are closed shells, so no path by way of radicals, or of the solid's own electrons and holes, was searched.", "structures_and_vibrations": "B3LYP-D4 in PySCF, in a C-PCM continuum of water with SMD's radii (but at least 2 Å for metals), then converged the lowest candidates, followed each saddle downhill to both its ends by relaxations in short steps, and gave the vibrations, by differences of its forces. Its basis is def2-SVP on H to F, and def2-TZVP on heavier atoms without the main groups' f functions, with diffuse functions on N, chalcogens and halogens. Every structure, vibration and energy here is from DFT or beyond. ", "energies": "Final energies are single points by PySCF, in the def2-TZVPD basis with density fitting, in SMD's continuum of water at 25 °C, with SMD18's radii for Br and I and at least 2 Å for each metal. Elements past Kr have def2's scalar-relativistic core potentials, and there is no other relativity, no spin–orbit coupling and no counterpoise correction. The second continuum is C-PCM, with 1.2 times the van der Waals radii (1.32 Å for H, and at least 2.4 Å for metals) and no surface tensions. The values in a vacuum are on the same structures. There most ions with two or more negative charges don't bind their last electrons, which only the basis holds in. CCSD(T) is a composite estimate of its basis limit in a vacuum, with ωB97M-V's solvation energy added: Hartree–Fock in quadruple zeta, MP2's correlation extrapolated from triple and quadruple zeta (both by PySCF), and Psi4's DLPNO-CCSD(T) less its local MP2 in triple zeta, with its normal cut-offs, but for a tight one on pairs and looser ones on triples. The bases are jun-cc-pV(n+d)Z for H, B to F and Al to Cl, cc-pwCVnZ for the d block, and aug-cc-pwCVnZ less its highest diffuse shell for the heavier p block, with core potentials from Cu on. The d block's outer cores and the heavier p block's d shells are correlated, and other cores are frozen. On 14 small reactions of ours, the local approximation was 0.014 eV (0.6% of their mean size) from canonical CCSD(T) on average, and at most 0.04 eV (3%), and bound every complex a little too weakly.", "charges_and_bond_orders": "Charges, Wiberg's bond orders (both in intrinsic atomic orbitals) and frontier levels are ωB97M-V's in SMD. Atoms are numbered by their lines in that point's own structure, and angles are in degrees.", "free_energies": "A free energy adds to each method's energy the zero-point and thermal terms of a rigid rotor and harmonic oscillator, with Grimme's free-rotor entropy for soft modes, at 1 mol/L. Each state is the lowest arrangement that was found for it, with no symmetry number or entropy of conformers, so values are for one bond. Changes of conformer and of hydrogen bonds, the moves of protons away from an intermediate's centre or within the reactants' and products' complexes, and a metal's uptake of water are all taken to be fast.", "barriers_and_rates": "The barrier is the largest rise in free energy along the path, from the separate reactants, their complex, or any intermediate that is reached before that rise's top. B3LYP-D4, with estimated thermal terms, judges which minima off the path are so reached. But where such a minimum seemed deep enough to raise the barrier, and its way in lay within about 30 kJ/mol of that top, ωB97M-V at 25 °C settles it for all methods. Every method's barrier is along the path that is lowest by ωB97M-V, which needn't be its own lowest. Rates are Eyring's, with no tunnelling or recrossing. The continuum is that of pure water at 25 °C at every temperature, which is a rough stand-in for a hot or concentrated bath, and its own entropy is counted in the energy. Bringing molecules together costs a gas's entropy here, so a barrier from the separate reactants probably grows too fast with temperature, by roughly 15 kJ/mol in 100 K, and these rates give no reliable activation energy."}, "known_errors": "These calculations missed their check against measurements, in every method. On 31 measured rates of molecules in water, ωB97M-V's barriers are 13 kJ/mol (17%) off on average, which is over a hundredfold in rate. It orders 49 of 53 clearly different pairs of molecules' rates rightly, but its differences are about as far off as the measured ones are large. Against 19 etch rates of Si, Ge and their compounds, each taken as one site's barrier, it's 27 kJ/mol (30%) off, and orders only 16 of 21 clear pairs rightly, so it doesn't predict selectivities. Its 22 activation energies are 30 kJ/mol (51%) too low on average. No molecule tested an oxidation, fluoride's attack on Si, or any bond of Si or Ge but Si–O, and nothing tested HfO₂, ZrO₂, a low-k film or any III–V compound but AlN. For Si–N bonds, ωB97M-V's barriers are 38 kJ/mol (40%) too low on average against six etch rates of silicon nitride, and they wrongly make it faster than silica in dilute HF. In our own tests, three new searches in place of the one, with an earlier and less thorough way of following them up, moved 102 barriers by 4 kJ/mol (6%) on average, 13 of them by over 10, and by at most 26. Converging and vibrating the structures again in a triple-zeta basis on every atom moved 21 smaller cases' barriers by 1.2 kJ/mol (1.4%) on average, and by at most 4. The forces leave out the grid's response. Adding it, on a finer grid, moved 34 structures' free energies by 0.3 kJ/mol on average (0.4% of a typical barrier), and by at most 3.", "separate_reactants": {"about": "The zero of every level is the cluster alone at 1 mol/L, and the etchant together with its waters at 1 mol/L, each in the continuum.", "cluster": {"centre": "Si2", "centre's_charge": 1.85, "centre's_neighbours": [{"atoms": "Si2–N3", "group": "NH₂, which leaves", "length_ang": 1.702, "bond_order": 0.83, "charge": -1.07, "hydrogen_bonds_accepted": 0}, {"atoms": "Si2–N1", "group": "NH₂", "length_ang": 1.699, "bond_order": 0.83, "charge": -1.06, "hydrogen_bonds_accepted": 0, "angle_from_the_leaving_atom": 107}, {"atoms": "Si2–O4", "group": "OH", "length_ang": 1.661, "bond_order": 0.71, "charge": -0.93, "hydrogen_bonds_accepted": 0, "angle_from_the_leaving_atom": 106}, {"atoms": "Si2–O5", "group": "OH", "length_ang": 1.656, "bond_order": 0.71, "charge": -0.93, "hydrogen_bonds_accepted": 0, "angle_from_the_leaving_atom": 119}], "highest_filled_eV": -9.861, "lowest_empty_eV": 0.706}, "etchant_with_its_waters": {"molecules": "HF₂⁻ + HF + 3 H₂O", "highest_filled_eV": -11.493}}, "mechanism": "associative: the centre takes a new group, and the bond breaks afterwards", "lowest_path_found": [{"point": "the reactants' complex", "molecules": "SiH₇N₂O₂⁺ + HF₂⁻ + F⁻ + 3 H₂O", "free_energy_at_25_C_kJ_per_mol": {"ωB97M-V": -15.4, "PBE0-D3(BJ)": -19.1, "r²SCAN-D4": -26.7, "LC-ωPBE-D3(BJ)": -14.6, "CCSD(T)": -12.2, "ωB97M-V in C-PCM": -2.1}, "energy_without_thermal_terms_by_ωB97M-V_kJ_per_mol": -79.3, "centre": "Si2", "centre's_charge": 1.89, "centre's_neighbours": [{"atoms": "Si2–N5", "group": "NH₃, which leaves", "length_ang": 1.85, "bond_order": 0.51, "charge": -0.81, "hydrogen_bonds_accepted": 0}, {"atoms": "Si2–N1", "group": "NH₂", "length_ang": 1.68, "bond_order": 0.87, "charge": -1.06, "hydrogen_bonds_accepted": 0, "angle_from_the_leaving_atom": 111}, {"atoms": "Si2–O3", "group": "OH", "length_ang": 1.612, "bond_order": 0.82, "charge": -0.94, "hydrogen_bonds_accepted": 0, "angle_from_the_leaving_atom": 104}, {"atoms": "Si2–O4", "group": "OH", "length_ang": 1.613, "bond_order": 0.82, "charge": -0.94, "hydrogen_bonds_accepted": 0, "angle_from_the_leaving_atom": 104}], "imaginary_modes_counted_as_real_per_cm": ["12i"]}, {"point": "saddle 1", "what": "Between the two ends of its descents, Si2–F6 forms and H18 moves from F8 to F7.", "unstable_mode_per_cm": "74i", "that_mode_mostly_changes": ["Si2–F6"], "free_energy_at_25_C_kJ_per_mol": {"ωB97M-V": 17.4, "PBE0-D3(BJ)": 18.8, "r²SCAN-D4": 6.7, "LC-ωPBE-D3(BJ)": 20.7, "CCSD(T)": 24.4, "ωB97M-V in C-PCM": 26.0}, "energy_without_thermal_terms_by_ωB97M-V_kJ_per_mol": -54.1, "centre": "Si2", "centre's_charge": 1.85, "centre's_neighbours": [{"atoms": "Si2–N5", "group": "NH₂, which leaves", "length_ang": 1.693, "bond_order": 0.85, "charge": -1.06, "hydrogen_bonds_accepted": 0}, {"atoms": "Si2–N1", "group": "NH₃", "length_ang": 1.854, "bond_order": 0.52, "charge": -0.8, "hydrogen_bonds_accepted": 0, "angle_from_the_leaving_atom": 99}, {"atoms": "Si2–O3", "group": "OH", "length_ang": 1.627, "bond_order": 0.79, "charge": -0.93, "hydrogen_bonds_accepted": 0, "angle_from_the_leaving_atom": 119}, {"atoms": "Si2–O4", "group": "OH", "length_ang": 1.628, "bond_order": 0.78, "charge": -0.94, "hydrogen_bonds_accepted": 0, "angle_from_the_leaving_atom": 121}, {"atoms": "Si2–F6", "group": "F", "length_ang": 2.615, "bond_order": 0.11, "charge": -0.7, "hydrogen_bonds_accepted": 2, "angle_from_the_leaving_atom": 76}], "other_changing_bonds": [{"atoms": "F7–H18", "length_ang": 1.168, "bond_order": 0.39}, {"atoms": "F8–H18", "length_ang": 1.118, "bond_order": 0.43}]}, {"point": "intermediate 1", "what": "an adduct", "molecules": "SiH₇N₂O₂F + HF₂⁻ + 3 H₂O", "free_energy_at_25_C_kJ_per_mol": {"ωB97M-V": -44.8, "PBE0-D3(BJ)": -34.3, "r²SCAN-D4": -48.7, "LC-ωPBE-D3(BJ)": -35.1, "CCSD(T)": -44.3, "ωB97M-V in C-PCM": -32.2}, "energy_without_thermal_terms_by_ωB97M-V_kJ_per_mol": -122.2, "note": "It's the same molecule as intermediate 2, but for its conformer and any protons away from the centre, with a like group named as the one that leaves. So no saddle need be crossed between them.", "centre": "Si2", "centre's_charge": 1.84, "centre's_neighbours": [{"atoms": "Si2–N5", "group": "NH₂, which leaves", "length_ang": 1.712, "bond_order": 0.82, "charge": -1.05, "hydrogen_bonds_accepted": 0}, {"atoms": "Si2–N1", "group": "NH₃", "length_ang": 1.975, "bond_order": 0.41, "charge": -0.78, "hydrogen_bonds_accepted": 0, "angle_from_the_leaving_atom": 90}, {"atoms": "Si2–O3", "group": "OH", "length_ang": 1.682, "bond_order": 0.68, "charge": -0.93, "hydrogen_bonds_accepted": 0, "angle_from_the_leaving_atom": 122}, {"atoms": "Si2–O4", "group": "OH", "length_ang": 1.668, "bond_order": 0.7, "charge": -0.95, "hydrogen_bonds_accepted": 0, "angle_from_the_leaving_atom": 120}, {"atoms": "Si2–F6", "group": "F", "length_ang": 1.742, "bond_order": 0.47, "charge": -0.63, "hydrogen_bonds_accepted": 1, "angle_from_the_leaving_atom": 91}]}, {"point": "intermediate 2", "what": "an adduct", "molecules": "SiH₇N₂O₂F + HF₂⁻ + 3 H₂O", "free_energy_at_25_C_kJ_per_mol": {"ωB97M-V": -44.0, "PBE0-D3(BJ)": -37.9, "r²SCAN-D4": -51.3, "LC-ωPBE-D3(BJ)": -36.6, "CCSD(T)": -43.9, "ωB97M-V in C-PCM": -31.6}, "energy_without_thermal_terms_by_ωB97M-V_kJ_per_mol": -129.2, "note": "It's the same molecule as intermediate 1, but for its conformer and any protons away from the centre, with a like group named as the one that leaves. So no saddle need be crossed between them.", "centre": "Si2", "centre's_charge": 1.85, "centre's_neighbours": [{"atoms": "Si2–N5", "group": "NH₃, which leaves", "length_ang": 1.989, "bond_order": 0.42, "charge": -0.78, "hydrogen_bonds_accepted": 0}, {"atoms": "Si2–N1", "group": "NH₂", "length_ang": 1.74, "bond_order": 0.75, "charge": -1.02, "hydrogen_bonds_accepted": 1, "angle_from_the_leaving_atom": 88}, {"atoms": "Si2–O3", "group": "OH", "length_ang": 1.669, "bond_order": 0.71, "charge": -0.91, "hydrogen_bonds_accepted": 1, "angle_from_the_leaving_atom": 91}, {"atoms": "Si2–O4", "group": "OH", "length_ang": 1.675, "bond_order": 0.71, "charge": -0.92, "hydrogen_bonds_accepted": 0, "angle_from_the_leaving_atom": 86}, {"atoms": "Si2–F6", "group": "F", "length_ang": 1.722, "bond_order": 0.48, "charge": -0.62, "hydrogen_bonds_accepted": 1, "angle_from_the_leaving_atom": 178}]}, {"point": "saddle 2", "what": "Between the two ends of its descents, Si2–N5 breaks and H18 moves from F7 to F8.", "unstable_mode_per_cm": "127i", "that_mode_mostly_changes": ["Si2–N5"], "free_energy_at_25_C_kJ_per_mol": {"ωB97M-V": -29.1, "PBE0-D3(BJ)": -21.6, "r²SCAN-D4": -34.7, "LC-ωPBE-D3(BJ)": -16.7, "CCSD(T)": -28.2, "ωB97M-V in C-PCM": -21.4}, "energy_without_thermal_terms_by_ωB97M-V_kJ_per_mol": -94.5, "centre": "Si2", "centre's_charge": 1.94, "centre's_neighbours": [{"atoms": "Si2–N5", "group": "NH₃, which leaves", "length_ang": 2.965, "bond_order": 0.07, "charge": -0.86, "hydrogen_bonds_accepted": 1}, {"atoms": "Si2–N1", "group": "NH₂", "length_ang": 1.717, "bond_order": 0.77, "charge": -1.04, "hydrogen_bonds_accepted": 1, "angle_from_the_leaving_atom": 77}, {"atoms": "Si2–O3", "group": "OH", "length_ang": 1.623, "bond_order": 0.78, "charge": -0.92, "hydrogen_bonds_accepted": 1, "angle_from_the_leaving_atom": 84}, {"atoms": "Si2–O4", "group": "OH", "length_ang": 1.639, "bond_order": 0.75, "charge": -0.92, "hydrogen_bonds_accepted": 0, "angle_from_the_leaving_atom": 72}, {"atoms": "Si2–F6", "group": "F", "length_ang": 1.627, "bond_order": 0.59, "charge": -0.59, "hydrogen_bonds_accepted": 1, "angle_from_the_leaving_atom": 174}], "other_changing_bonds": [{"atoms": "F7–H18", "length_ang": 1.182, "bond_order": 0.37}, {"atoms": "F8–H18", "length_ang": 1.105, "bond_order": 0.45}]}, {"point": "the products' complex", "molecules": "SiH₄NO₂F + NH₄⁺ + 2 F⁻ + 3 H₂O", "free_energy_at_25_C_kJ_per_mol": {"ωB97M-V": -69.9, "PBE0-D3(BJ)": -69.9, "r²SCAN-D4": -82.4, "LC-ωPBE-D3(BJ)": -64.2, "CCSD(T)": -68.7, "ωB97M-V in C-PCM": -59.1}, "energy_without_thermal_terms_by_ωB97M-V_kJ_per_mol": -147.1, "centre": "Si2", "centre's_charge": 1.93, "centre's_neighbours": [{"atoms": "Si2–N5", "group": "NH₄, which leaves", "length_ang": 3.901, "bond_order": 0, "charge": -0.64, "hydrogen_bonds_accepted": 0}, {"atoms": "Si2–N1", "group": "NH₂", "length_ang": 1.69, "bond_order": 0.84, "charge": -1.07, "hydrogen_bonds_accepted": 0}, {"atoms": "Si2–O3", "group": "OH", "length_ang": 1.624, "bond_order": 0.78, "charge": -0.94, "hydrogen_bonds_accepted": 0}, {"atoms": "Si2–O4", "group": "OH", "length_ang": 1.614, "bond_order": 0.81, "charge": -0.96, "hydrogen_bonds_accepted": 0}, {"atoms": "Si2–F6", "group": "F", "length_ang": 1.645, "bond_order": 0.57, "charge": -0.59, "hydrogen_bonds_accepted": 1}]}], "barrier": {"at_25_C_kJ_per_mol": {"ωB97M-V": 32.9, "PBE0-D3(BJ)": 37.9, "r²SCAN-D4": 33.3, "LC-ωPBE-D3(BJ)": 35.3, "CCSD(T)": 36.6, "ωB97M-V in C-PCM": 28.1}, "range_over_the_methods_kJ_per_mol": 9.8, "that_range_as_percent_of_ωB97M-V's_barrier": 30, "by_ωB97M-V_it_runs": "from the reactants' complex to saddle 1", "its_parts_by_ωB97M-V_kJ_per_mol": {"energy_in_a_vacuum": -22.4, "the_continuum": 47.7, "zero_point_energy": 0.6, "thermal_enthalpy": -4.1, "minus_T_times_entropy": 11.1}, "the_same_rise_by_the_structures'_B3LYP-D4_kJ_per_mol": 39.4}, "rates": [{"celsius": 25, "barrier_by_ωB97M-V_kJ_per_mol": 32.9, "log10_of_the_rate_per_second_with_1_mol_per_L_of_etchant": {"ωB97M-V": 7.0, "PBE0-D3(BJ)": 6.2, "r²SCAN-D4": 7.0, "LC-ωPBE-D3(BJ)": 6.6, "CCSD(T)": 6.4, "ωB97M-V in C-PCM": 7.9}, "log10_of_the_dilute_rate_constant_from_the_separate_reactants_by_ωB97M-V_L_per_mol_s": 9.7}, {"celsius": 80, "barrier_by_ωB97M-V_kJ_per_mol": 34.4, "log10_of_the_rate_per_second_with_1_mol_per_L_of_etchant": {"ωB97M-V": 7.8, "PBE0-D3(BJ)": 7.0, "r²SCAN-D4": 7.7, "LC-ωPBE-D3(BJ)": 7.4, "CCSD(T)": 7.2, "ωB97M-V in C-PCM": 7.4}}], "another_path": {"mechanism": "associative: the centre takes a new group, and the bond breaks afterwards", "points": ["the reactants' complex", {"point": "saddle 3", "what": "Between the two ends of its descents, Si2–F6 forms.", "unstable_mode_per_cm": "119i", "that_mode_mostly_changes": ["Si2–F6"], "free_energy_at_25_C_kJ_per_mol": {"ωB97M-V": 17.9, "PBE0-D3(BJ)": 21.5, "r²SCAN-D4": 9.7, "LC-ωPBE-D3(BJ)": 22.6, "CCSD(T)": 25.8, "ωB97M-V in C-PCM": 31.5}, "energy_without_thermal_terms_by_ωB97M-V_kJ_per_mol": -60.3, "centre": "Si2", "centre's_charge": 1.85, "centre's_neighbours": [{"atoms": "Si2–N5", "group": "NH₃, which leaves", "length_ang": 1.861, "bond_order": 0.52, "charge": -0.79, "hydrogen_bonds_accepted": 0}, {"atoms": "Si2–N1", "group": "NH₂", "length_ang": 1.713, "bond_order": 0.8, "charge": -1.03, "hydrogen_bonds_accepted": 1, "angle_from_the_leaving_atom": 98}, {"atoms": "Si2–O3", "group": "OH", "length_ang": 1.642, "bond_order": 0.76, "charge": -0.91, "hydrogen_bonds_accepted": 0, "angle_from_the_leaving_atom": 95}, {"atoms": "Si2–O4", "group": "OH", "length_ang": 1.614, "bond_order": 0.82, "charge": -0.95, "hydrogen_bonds_accepted": 0, "angle_from_the_leaving_atom": 101}, {"atoms": "Si2–F6", "group": "F", "length_ang": 2.41, "bond_order": 0.15, "charge": -0.64, "hydrogen_bonds_accepted": 2, "angle_from_the_leaving_atom": 173}]}, "intermediate 2", "saddle 2", "the products' complex"], "barrier_at_25_C_kJ_per_mol": {"ωB97M-V": 33.3, "PBE0-D3(BJ)": 40.6, "r²SCAN-D4": 36.4, "LC-ωPBE-D3(BJ)": 37.1, "CCSD(T)": 38.0, "ωB97M-V in C-PCM": 33.6}}, "net_reaction": {"about": "That bond's reaction with the neutral reagent, between separate molecules in the continuum with no explicit water, each at 1 mol/L but for water, which is pure. Against eight measured equilibria, ωB97M-V's net reactions are 28 kJ/mol (109%) too favourable for the four in which HF replaces a borate's OH, and 6 (47%) off on average for the rest. Against the NBS tables (Wagman et al., J. Phys. Chem. Ref. Data 11, Suppl. 2, 1982), ωB97M-V in SMD hydrates a lone HF 14 kJ/mol (43%) too weakly, and a water 4 kJ/mol (16%) too strongly, which by itself makes the side with HF too high.", "smiles": "F + N[Si](N)(O)O >> N + N[Si](O)(O)F", "free_energy_at_25_C_kJ_per_mol": {"ωB97M-V": -86.0, "PBE0-D3(BJ)": -82.2, "r²SCAN-D4": -90.5, "LC-ωPBE-D3(BJ)": -82.2, "CCSD(T)": -85.8, "ωB97M-V in C-PCM": -88.7}, "energy_without_thermal_terms_by_ωB97M-V_kJ_per_mol": -83.3}, "other_saddles_or_held_points": {"about": "These are the structures' own B3LYP-D4 energies, with no thermal terms, above the reactants' complex. None is on the paths above.", "list": [{"between": ["the products' complex", "an adduct"], "is_a_saddle": true, "energy_kJ_per_mol": -20.0, "changing_bonds_ang": ["Si–N 3.04"]}, {"between": ["intermediate 1", "an adduct"], "is_a_saddle": true, "energy_kJ_per_mol": -9.5, "changing_bonds_ang": ["N–H 1.35", "O–H 1.17"]}, {"between": ["an adduct", "an adduct"], "is_a_saddle": true, "energy_kJ_per_mol": -3.8, "changing_bonds_ang": ["Si–F 2.64"]}, {"between": ["the products' complex", "an adduct"], "is_a_saddle": true, "energy_kJ_per_mol": 0.0, "changing_bonds_ang": ["Si–N 3.08"]}, {"between": ["the products' complex", "an adduct"], "is_a_saddle": true, "energy_kJ_per_mol": 7.5, "changing_bonds_ang": ["Si–N 2.84"]}, {"between": ["an adduct", "an adduct"], "is_a_saddle": true, "energy_kJ_per_mol": 25.4, "changing_bonds_ang": ["Si–F 2.49"]}, {"between": ["the reactants' complex", "an adduct"], "is_a_saddle": true, "energy_kJ_per_mol": 36.5, "changing_bonds_ang": ["Si–O 2.55", "O–H 1.08", "F–H 1.30"]}]}, "starts_in_the_search": 8690, "series": ["Si–NH₂, with NH₂ or OH on the centre, in which what changes is the number of OH groups on the centre", "Si(NH₂)(OH)₂–NH₂ with each etchant"], "structures_ang": {"the separate cluster": ["N -1.105 -0.636 -1.033", "Si 0.102 0.155 -0.137", "N -0.211 -0.137 1.510", "O 1.692 -0.255 -0.388", "O 0.032 1.710 -0.703", "H -1.386 -1.586 -0.805", "H -1.252 -0.430 -2.019", "H -1.145 -0.020 1.897", "H 0.505 0.013 2.217", "H 1.991 -1.107 -0.038", "H 0.778 2.294 -0.502"], "the reactants' complex": ["N -3.145 -1.444 0.972", "Si -1.736 -0.607 0.602", "O -0.489 -1.629 0.566", "O -1.651 0.709 1.532", "N -1.800 0.060 -1.123", "F 1.776 -0.875 -0.230", "F 0.766 3.348 -0.612", "F 0.162 2.506 1.454", "O 3.702 -2.618 -0.642", "O 0.749 0.903 -1.892", "O 2.240 0.750 1.857", "H -3.999 -0.969 1.251", "H -3.319 -2.388 0.634", "H 0.428 -1.346 0.241", "H -0.938 1.409 1.461", "H -0.865 0.435 -1.447", "H -2.069 -0.663 -1.802", "H 0.483 2.985 0.333", "H -2.484 0.821 -1.224", "H 2.966 -1.967 -0.511", "H 3.517 -3.030 -1.499", "H 0.845 1.789 -1.487", "H 1.237 0.281 -1.295", "H 2.108 0.140 1.095", "H 1.514 1.402 1.765"], "saddle 1": ["N -1.951 0.877 1.458", "Si -0.276 0.801 0.665", "O 0.311 2.207 1.234", "O -0.666 0.908 -0.912", "N 0.263 -0.657 1.337", "F 2.156 0.522 -0.254", "F -3.231 -1.409 0.744", "F -2.088 -2.815 -0.650", "O 2.167 -1.561 -1.738", "O 2.732 2.918 0.238", "O -0.512 -1.361 -2.283", "H -1.908 0.939 2.482", "H -2.488 1.690 1.137", "H 1.170 2.563 0.889", "H -0.623 0.072 -1.463", "H -0.401 -1.385 1.592", "H 1.155 -1.035 1.032", "H -2.644 -2.127 0.034", "H -2.512 0.022 1.218", "H 2.436 -2.304 -1.179", "H 2.202 -0.752 -1.141", "H 2.673 3.454 -0.567", "H 2.640 1.961 -0.065", "H -1.039 -1.962 -1.707", "H 0.438 -1.566 -2.099"], "intermediate 1": ["N -1.605 1.469 1.525", "Si 0.035 1.479 0.425", "O 0.502 0.157 1.354", "O -0.942 1.170 -0.891", "N 0.357 3.091 0.906", "F 1.509 1.415 -0.501", "F -2.579 -1.252 0.965", "F -1.193 -2.393 -0.497", "O 2.434 -0.960 -1.593", "O 1.345 -2.784 0.202", "O -0.227 -0.931 -2.554", "H -1.435 1.623 2.522", "H -2.291 2.168 1.224", "H 1.344 -0.239 1.092", "H -0.595 0.546 -1.569", "H -0.253 3.657 1.487", "H 1.158 3.608 0.559", "H -1.943 -1.762 0.300", "H -2.050 0.545 1.426", "H 2.137 -1.624 -0.927", "H 2.227 -0.095 -1.186", "H 0.387 -2.686 -0.025", "H 1.560 -3.706 -0.002", "H -0.619 -1.512 -1.860", "H 0.739 -0.984 -2.382"], "intermediate 2": ["N 0.727 1.130 -1.037", "Si -0.837 0.368 -1.031", "O -1.100 -0.954 -0.046", "O -2.154 0.980 -1.866", "N -1.379 1.612 0.424", "F -0.394 -0.674 -2.329", "F -1.563 -0.709 2.586", "F 0.041 0.872 2.959", "O 1.905 -2.262 -2.147", "O 2.106 0.205 1.301", "O 1.264 -2.354 0.586", "H 1.322 0.948 -1.844", "H 0.804 2.112 -0.779", "H -1.354 -0.829 0.896", "H -2.266 0.602 -2.750", "H -1.365 2.586 0.106", "H -2.338 1.432 0.737", "H -0.773 0.054 2.813", "H -0.781 1.559 1.262", "H 1.131 -1.710 -2.366", "H 1.811 -2.376 -1.174", "H 1.433 0.448 1.975", "H 1.698 0.518 0.454", "H 0.372 -2.025 0.340", "H 1.690 -1.533 0.930"], "saddle 2": ["N 0.701 0.966 -1.127", "Si -0.727 0.052 -1.397", "O -1.108 -1.010 -0.230", "O -2.012 0.855 -2.023", "N -1.585 2.069 0.600", "F -0.319 -0.940 -2.620", "F -1.637 -0.613 2.245", "F 0.092 0.615 3.101", "O 2.199 -2.485 -2.126", "O 2.040 0.099 1.251", "O 1.264 -2.456 0.502", "H 1.415 0.882 -1.852", "H 0.577 1.951 -0.896", "H -1.343 -0.767 0.712", "H -2.330 1.518 -1.385", "H -1.494 3.070 0.412", "H -2.488 1.944 1.063", "H -0.750 0.017 2.710", "H -0.878 1.841 1.303", "H 1.455 -2.048 -2.569", "H 1.921 -2.508 -1.179", "H 1.398 0.314 1.962", "H 1.602 0.427 0.426", "H 0.357 -2.177 0.263", "H 1.651 -1.617 0.853"], "the products' complex": ["N -0.521 -0.494 -3.657", "Si -0.099 -0.297 -2.033", "O -0.993 -1.259 -1.077", "O 1.496 -0.507 -1.903", "N 0.533 -1.563 1.603", "F -0.429 1.226 -1.505", "F -1.087 0.317 2.537", "F 2.607 -0.491 0.339", "O -0.229 2.354 1.154", "O 2.549 1.977 1.303", "O -2.734 -0.334 0.675", "H 0.057 -0.106 -4.400", "H -1.497 -0.553 -3.937", "H -1.670 -0.873 -0.444", "H 1.959 -0.478 -0.997", "H 0.000 -2.011 0.848", "H 0.782 -2.264 2.306", "H -0.074 -0.810 2.035", "H 1.406 -1.143 1.179", "H -0.563 1.597 1.710", "H -0.365 2.058 0.239", "H 2.611 1.058 0.942", "H 1.585 2.169 1.282", "H -3.174 0.473 0.366", "H -2.149 -0.044 1.437"], "saddle 3": ["N -1.416 -0.563 -0.005", "Si -0.257 0.036 1.104", "O -0.676 0.580 2.595", "O 1.080 0.716 0.507", "N 0.421 -1.591 1.697", "F -1.343 2.104 0.509", "F 1.489 0.938 -1.953", "F -0.271 4.040 1.281", "O -0.741 2.380 -2.142", "O 1.494 -2.973 -0.547", "O 0.203 -1.319 -2.292", "H -2.098 0.108 -0.355", "H -1.886 -1.436 0.238", "H -1.144 1.430 2.590", "H 1.245 0.812 -0.495", "H 1.162 -1.453 2.396", "H -0.282 -2.194 2.142", "H 0.751 -0.489 -2.290", "H -0.732 3.196 0.944", "H 0.849 -2.139 0.912", "H -1.035 2.312 -1.208", "H 1.101 -2.400 -1.259", "H 2.452 -2.848 -0.621", "H 0.105 1.870 -2.148", "H -0.471 -1.116 -1.601"]}, "run_times": ["search by a learned potential (OrbMol-v2) plus a model of solvation (25 atoms): 900 s on 32 vCPUs (Intel Xeon).", "convergence of saddles, with the descents to their ends, by B3LYP-D4 in C-PCM water, in PySCF, 11 runs (25 atoms): 285 to 564 s each on 8 vCPUs (AMD EPYC, Intel Xeon).", "relaxation of the lowest candidates by B3LYP-D4 in C-PCM water, in PySCF, 7 runs (25 atoms): 229 to 417 s each on 8 vCPUs (AMD EPYC, Intel Xeon).", "vibrations by B3LYP-D4 in C-PCM water, in PySCF, 8 runs (25 atoms): 528 to 753 s each on 16 vCPUs (AMD EPYC, Intel Xeon).", "def2-TZVPD single points in PySCF, in four functionals in SMD water, and in ωB97M-V also in C-PCM and a vacuum, 16 runs (2 to 25 atoms): 11 to 1,012 s each on 4 vCPUs (AMD EPYC, Intel Xeon).", "search by a learned potential (OrbMol-v2) plus a model of solvation, 2 runs (11 to 14 atoms): 59 to 416 s each on 16 vCPUs (AMD EPYC, Intel Xeon).", "relaxation of the lowest candidates by B3LYP-D4 in C-PCM water, in PySCF, 5 runs (2 to 14 atoms): 12 to 113 s each on 4 vCPUs (AMD EPYC, Intel Xeon).", "vibrations by B3LYP-D4 in C-PCM water, in PySCF, 5 runs (2 to 14 atoms): 7 to 177 s each on 4 vCPUs (AMD EPYC).", "search by a learned potential (OrbMol-v2) plus a model of solvation, 3 runs (2 to 9 atoms): 11 to 216 s each on 4 vCPUs (AMD EPYC)."]}